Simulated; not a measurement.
{"property": "capture of carriers at a defect's level", "host": "monoclinic ZrO₂", "formula": "ZrO2", "space_group": "P2_1/c", "defect": "Pt on a site of Zr", "symbol": "Pt_Zr", "level": "(-3/-4)", "method": "Every value is calculated by DFT, and not measured, in our plane-wave PAW DFT code. Each is under its method's name: the screened hybrid HSE06; DD-r²SCAN, which is r²SCAN with a share of 1/ε∞ = 0.206 of unscreened exact exchange; the middle-range hybrid HISS; or plain r²SCAN, whose gap is too narrow. The cell has 144 sites, on r²SCAN's lattice, with one mean-value k-point and smooth cutoffs centred on 510 eV (HSE06 and HISS) and 570 eV (DD-r²SCAN and r²SCAN). Each charge's start came from a search of many sites, shapes and spins in r²SCAN and HSE06. HSE06 relaxed those starts. To find two states that a downhill path joins, one charge's structure is then given the other charge and relaxed. Each method relaxed both states at those spins, and followed each along the line through the minima, with closed shells kept unpolarised. Lower electronic states were searched for at both minima's structures, and not at the other points. The points take a looser SCF tolerance than the default, which moved a test's energy by under 0.2 meV. Where the carrier leaves its orbital on the defect, the difference of the two curves is extended as a straight line. Levels have Kumagai and Oba's correction (Phys. Rev. B 89, 195205), and count from that method's own band edges. The ions beyond the cell are added, as a second vibration that a point charge displaces, to the relaxation energies, Huang–Rhys factors, light, barriers and cross-sections. Cross-sections follow Alkauskas, Yan and Van de Walle (Phys. Rev. B 90, 075202), on each method's anharmonic curves. All take HSE06's electron–phonon coupling with the bands within 26 meV of the edge, uncorrected for the cell's charge, and a point charge's Sommerfeld factor at HSE06's harmonic mean mass. That analysis is by our own code. There is no spin–orbit coupling, dispersion term, vibrational entropy or narrowing of the gap by vibrations.", "lab_check": {"result": "This kind missed most of the marks that were set before it was compared with measurements. Only its levels passed. The figures are HSE06's, mostly for Si, Ge and GaN, and no gate oxide or silicon nitride was checked.", "levels": "Passed in HSE06 and DD-r²SCAN, and missed in the other two. 55 of 57 were found, and missed by 0.13 eV on average (10% of the gap), and by up to 0.67. DD-r²SCAN's missed by 0.13, HISS's by 0.18 and r²SCAN's by 0.28. Differences within a host missed by 0.14 eV, which is 90% of their mean size, though those over 0.2 eV had the right sign in 93% of pairs. The only three in oxides (Ga₂O₃ and ZnO) were all about 0.4 eV too shallow (34 to 71% of their depth). HSE06's gaps of GaN and AlN are 8% too narrow, and the other hybrids' 5 to 16% too wide. Oxides' gaps may be further off.", "relaxation_energies": "Missed. 20 were too large by 0.17 eV on average (53% of the measured mean), as an offset and not a factor, and the other hybrids' were larger still. In GaN about 0.07 eV of that comes from how the measured ones are defined. Changes within a host were good to 28%, and those over 0.1 eV had the right sign in 96% of pairs. Ten phonon energies were 37% too low, largely as they leave out the ions beyond the cell.", "light": "Missed. All 16 energies were too low, by 0.45 eV on average (17%; DD-r²SCAN's missed by 12% and HISS's by 11%) and by up to 1.3 in ZnO, though changes over 0.2 eV within a host all had the right sign. Ten widths in GaN were within 11% on average, but their order was unreliable.", "cross_sections": "Missed badly. 30 of 44 got a value. The 16 that release under three times their relaxation energy were off by a median factor of 10, and by up to 10⁵. The other 14 were off by a median factor of about 6,000, and by up to 10¹⁰ or more, nearly all too low, as were all 7 at attractive centres.", "barriers": "Missed. The cross-sections' own had a value for only 11, which missed by 0.02 eV on average, or as much as their size. Of the 16 classical barriers on the curves, 8 were under 0.1 eV, and the rest were 0.12 to 2.3 eV. So a high barrier or a small cross-section here doesn't show that the real capture is slow."}, "known_error": "A random sample, of 69 levels of 25 defects, was repeated in HSE06 in a cell about twice as large, at one k-point. In gaps over 2 eV the levels moved by 0.3% of the gap on average, the relaxation energies by 1.5% of their mean and the barriers by 5% of theirs. In narrower gaps those were 1.3%, 7% and 27%, the last mostly in a few cases. Cross-sections typically moved under twofold, but at worst by over 10⁵ (in Ge). By the later, fuller set of those repeats, about one in nine distances between the minima, and one in seven Huang–Rhys factors, moved by 10% or more. Searching 26 crossings in all coordinates changed their barriers by about 20% of their mean, and lowered 5 by over 0.1 eV. In a small cell, VASP's HSE06 repeated 172 sums of the two relaxation energies to 0.3% of their mean in the wider gaps, and to 0.5% in the narrower. In one more it ended in another electronic state, and was 55% higher. A barrier that rests on an extended curve is rough. Searching 47 defects again, with three times the random moves, found a state that was over 0.1 eV lower at 5 of their 154 stable charges (3%), all in oxides.", "definitions": "Q is the mass-weighted distance along the straight line from the higher charge's minimum (x = 0) to the lower's (x = 1). A charge's relaxation energy is its energy at the other's structure above its own minimum. Its phonon energy is from the cell's curvature along Q about that minimum, and its Huang–Rhys factor counts the phonons in its relaxation. A barrier on the curves is the least classical energy at which the two states meet, with the carrier at its band's edge. Tunnelling or a crossing off the line can make a real activation energy far lower, and a repulsive centre's field adds to it. Marcus's is (released − λ)²/4λ, for the mean relaxation energy λ, where the two are within twofold. A capture is inverted if it releases more than the final charge's relaxation energy. Light's energies are vertical ones, between the level and that band's edge. They're given where they lie in the gap and both charges keep the carrier on the defect, and don't show that it glows. A width is at half height, for a Gaussian. It takes one vibration along the line for all those in the cell, and so is narrower than they would give wherever soft and stiff ones both take part. A cross-section is for direct capture by many phonons alone, into one final structure, and is the coefficient over √(3kT/m), with the density-of-states mass. It leaves out capture through excited or hydrogen-like states, other vibrations, Auger capture and light, so a real one can be far larger. The carrier is taken to be in its band, though many oxides trap holes by themselves. A host's atom between the sites, with an empty site beside it, has sometimes just swung aside by about 1 Å, with its bonds whole. A small v is a vacancy.", "notes_with_values_in_HSE06_unless_they_name_another_method": ["In this host HSE06 traps a hole with no defect, about 0.18 eV from its band's edge. So a defect binds one only by as much as its level is deeper than that.", "Some of these results are doubtful; see the notes after them."], "band_gap_eV": {"HSE06": 5.29, "DD-r²SCAN": 6.01, "HISS": 6.14, "r²SCAN": 4.15}, "level_above_valence_band_eV": {"HSE06": 4.56, "DD-r²SCAN": 5.04, "HISS": 5.39, "r²SCAN": 3.78}, "distance_between_the_minima_u½Å": {"HSE06": 5.73, "DD-r²SCAN": 5.68, "HISS": 5.48, "r²SCAN": 6.15}, "longest_move_of_an_atom_Å": {"HSE06": 0.35, "DD-r²SCAN": 0.35, "HISS": 0.33, "r²SCAN": 0.38}, "part_of_each_relaxation_energy_from_ions_beyond_the_cell_eV": 0.27, "states": [{"charge": -3, "net_spin_μB": 1, "structure_in_HSE06": "One Pt lies 0.95 Å from a 7-fold site of Zr, with 4 O at 2.02 to 2.33 Å and 1 Zr at 2.79 Å.", "relaxation_energy_eV": {"HSE06": 1.47, "DD-r²SCAN": 1.54, "HISS": 1.57, "r²SCAN": 1.44}, "phonon_energy_meV": {"HSE06": 17, "DD-r²SCAN": 18, "HISS": 19, "r²SCAN": 16}, "Huang_Rhys_factor": {"HSE06": 72.0, "DD-r²SCAN": 74.0, "HISS": 73.0, "r²SCAN": 77.0}}, {"charge": -4, "net_spin_μB": 0, "structure_in_HSE06": "One Pt lies between the sites, with 3 O at 1.98 to 2.31 Å and 2 Zr at 2.71 to 2.86 Å. A 7-fold site of Zr is empty, 1.29 Å from the Pt.", "relaxation_is_a_rough_one_from_an_extended_curve_in": "r²SCAN", "relaxation_energy_eV": {"HSE06": 1.51, "DD-r²SCAN": 1.59, "HISS": 1.71, "r²SCAN": 1.37}, "phonon_energy_meV": {"HSE06": 20, "DD-r²SCAN": 20, "HISS": 22, "r²SCAN": 18}, "Huang_Rhys_factor": {"HSE06": 67.0, "DD-r²SCAN": 68.0, "HISS": 70.0, "r²SCAN": 65.0}}], "electron_capture": {"reaction": "Pt_Zr(-3) + e⁻ → Pt_Zr(-4)", "centre": "repulsive", "energy_released_eV": {"HSE06": 0.73, "DD-r²SCAN": 0.97, "HISS": 0.75, "r²SCAN": 0.37}, "barrier_on_the_curves_eV": {"DD-r²SCAN": 0.07}, "Marcus's_barrier_eV": {"HSE06": 0.1, "DD-r²SCAN": 0.06, "HISS": 0.12, "r²SCAN": 0.19}, "absorbed_light_that_frees_the_carrier_eV": {"HSE06": 2.2, "DD-r²SCAN": 2.51, "HISS": 2.32, "r²SCAN": 1.81}, "doubts_on_the_cross_section": "A point charge overstates the repulsion of so heavy or weakly screened a carrier.", "direct_multiphonon_cross_section_at_300_K_cm²": {"HSE06": 5.4e-22, "DD-r²SCAN": 3.2e-21, "HISS": 1.5e-22, "r²SCAN": 1.5e-23}, "its_range_among_the_hybrids_in_decades": 1.3, "in_HSE06": {"coupling_eV_per_u½Å": 0.0074, "coupling_taken_at": "Pt_Zr(-4)", "Sommerfeld_factor_at_300_K": 9.5e-06, "coefficient_at_300_K_cm³_per_s": 3.6e-15, "cross_section_cm²": {"150 K": 1.4e-24, "450 K": 7.6e-21}, "its_activation_energy_near_300_K_eV": 0.19}}, "hole_capture": {"reaction": "Pt_Zr(-4) + h⁺ → Pt_Zr(-3)", "centre": "attractive", "energy_released_eV": {"HSE06": 4.56, "DD-r²SCAN": 5.04, "HISS": 5.39, "r²SCAN": 3.78}, "barrier_rests_on_an_extended_curve_in": "DD-r²SCAN, HISS and r²SCAN", "barrier_on_the_curves_eV": {"HSE06": "not found, as too few points count", "DD-r²SCAN": "over 2.5", "HISS": "over 2.5"}, "Marcus's_barrier_eV": {"HSE06": 1.58, "DD-r²SCAN": 1.93, "HISS": 2.14, "r²SCAN": 1.01}, "emitted_light_eV": {"HSE06": 3.09, "DD-r²SCAN": 3.5, "HISS": 3.82, "r²SCAN": 2.34}, "its_width_at_0_K_eV": {"HSE06": 0.47, "DD-r²SCAN": 0.48, "HISS": 0.49, "r²SCAN": 0.46}, "doubts_on_the_cross_section": "An attractive centre often captures much faster through its hydrogen-like states.", "direct_multiphonon_cross_section_at_300_K_cm²": {"DD-r²SCAN": "under 1e-24", "HISS": "under 1e-24", "r²SCAN": "under 1e-24"}, "in_HSE06": {"coupling_eV_per_u½Å": 0.0076, "coupling_taken_at": "Pt_Zr(-4)", "Sommerfeld_factor_at_300_K": 52.0}}, "agreement_between_methods": {"the_level_lies": {"in the gap's upper half": "HSE06, DD-r²SCAN, HISS and r²SCAN"}, "the_lower_barrier_on_the_curves_is": {"the electron's": "DD-r²SCAN, HISS and r²SCAN"}, "the_electron's_capture_is": {"not inverted": "HSE06, DD-r²SCAN, HISS and r²SCAN"}, "the_hole's_capture_is": {"inverted": "HSE06, DD-r²SCAN, HISS and r²SCAN"}, "range_of_λ_among_the_hybrids_as_percent_of_its_mean": 10}, "atoms_in_HSE06": {"orbital_that_takes_the_carrier": "By Löwdin's projections at x = 0.5 and one k-point, which can make like atoms differ, it has 53% on Pt1 (mostly d), 12% on O4 (mostly p), 6% on O3 (mostly p), 6% on Zr2 (mostly d) and 6% on Zr1 (mostly d), and 1% on the half of the atoms that is furthest from the defect.", "bonds_and_near_distances_that_change_most_Å_from_-3_to_-4": ["O4–Pt1 2.331 → 2.742", "Zr2–Pt1 3.002 → 2.862", "O3–Pt1 2.211 → 2.310", "O4–Zr3 2.103 → 2.016", "Zr1–Pt1 2.789 → 2.711", "Zr1–O5 2.099 → 2.169"], "columns": "atom | place at x = 0, in Å from the defect's middle | move to x = 1, in Å | moments at x = 0 and 1, in μB | Bader charges likewise", "nearest_atoms": ["Pt1 | 0.00 0.00 0.00 | -0.18 0.16 0.26 | 0.63 0.00 | 0.53 0.10", "O1 | -0.89 -1.79 -0.23 | -0.09 0.17 0.09 | 0.02 0.00 | -1.23 -1.22", "O2 | 1.07 1.61 0.61 | 0.00 0.03 0.03 | 0.01 0.00 | -1.29 -1.28", "O3 | -1.56 1.04 -1.17 | 0.03 0.15 -0.14 | 0.07 0.00 | -1.26 -1.26", "O4 | 1.69 -1.34 0.90 | 0.16 -0.20 0.10 | 0.14 0.00 | -1.30 -1.33", "Zr1 | -0.15 -2.23 1.68 | 0.06 0.06 -0.03 | 0.01 0.00 | 2.67 2.60", "Zr2 | 2.09 0.34 2.13 | -0.05 -0.06 -0.06 | 0.01 0.00 | 2.69 2.62", "Zr3 | 2.50 -2.65 -0.53 | 0.02 -0.02 0.00 | 0.02 0.00 | 2.72 2.71", "O5 | -1.87 -3.41 1.43 | 0.04 -0.03 -0.04 | 0.00 0.00 | -1.34 -1.34"]}, "curves_in_HSE06": {"columns": "x | Q in u½Å | the cell's energy in eV above its own minimum, of Pt_Zr(-3) | of Pt_Zr(-4). Brackets mark a point that the curve leaves out, as one charge's electrons are changing their state there or before it, and a dash one that wasn't obtained.", "points": ["-1.44 | -8.24 | 2.595 | –", "-1.10 | -6.30 | 1.447 | –", "-0.72 | -4.14 | 0.599 | (2.195)", "-0.34 | -1.93 | 0.132 | (1.819)", "0.00 | 0.00 | 0.000 | 1.244", "0.25 | 1.43 | 0.076 | 0.763", "0.50 | 2.87 | 0.308 | 0.358", "0.75 | 4.30 | 0.689 | 0.093", "1.00 | 5.73 | 1.198 | 0.000", "1.31 | 7.51 | 1.957 | 0.146", "1.63 | 9.33 | (2.858) | 0.601", "1.96 | 11.22 | (3.987) | 1.397", "2.31 | 13.22 | – | 2.596"]}, "host_crystal": {"primitive_cell_Å": ["5.1534 0.0000 -0.0098", "0.0000 5.2249 0.0000", "-0.8617 0.0000 5.2606"], "supercell_matrix": [[-1, -2, -1], [1, -2, 1], [-2, 1, 1]], "nearest_image_Å": 12.5, "means_over_directions_in_r²SCAN": {"optical_permittivity": 4.86, "static_permittivity": 20.1, "mean_longitudinal_optical_phonon_meV": 87}, "masses_of_one_band_and_valley_in_HSE06": {"electron": {"density_of_states": 3.1, "harmonic_mean": 1.4}, "hole": {"density_of_states": 3.3, "harmonic_mean": 2.6}}}, "notes_on_the_results": {"notes_with_values_in_HSE06_unless_they_name_another_method": ["Pt_Zr(-3) is never the lowest charge (a negative U), by at least 0.65 eV: -2 and -4 are equal at 4.40 eV from the valence band's edge.", "This Pt_Zr(-4) lies 0.81 eV above the lowest that was found at that charge, and so is metastable. The level between the two charges' lowest states is at 3.75 eV from the valence band's edge.", "In Pt_Zr(-4), Pt has left its site.", "At the other charge's structure Pt_Zr(-4) has a lower electronic state than the one whose values are given: by 0.08 eV in DD-r²SCAN (net spin 0 μB) and 0.16 eV in HISS (net spin 0 μB)."]}, "run_times": ["HSE06 relaxation and search for lower electronic states in our DFT code, 4 runs (144 atoms): 26 to 33 s each on one H100.", "HSE06 in our DFT code: both charges' relaxations, the points of both curves, and the searches for lower electronic states (144 atoms): 223 s on one H100.", "HSE06 relaxation of the perfect supercell, and band edges in the primitive cell, in our DFT code (144 atoms): 16 s on one H200.", "HSE06 electron–phonon couplings with the band edges in our DFT code (144 atoms): 60 s on one H100.", "DD-r²SCAN in our DFT code: both charges' relaxations, the points of both curves, and the searches for lower electronic states (144 atoms): 272 s on one H100.", "DD-r²SCAN relaxation of the perfect supercell, and band edges in the primitive cell, in our DFT code (144 atoms): 15 s on one H200.", "HISS in our DFT code: both charges' relaxations, the points of both curves, and the searches for lower electronic states (144 atoms): 246 s on one H100.", "HISS relaxation of the perfect supercell, and band edges in the primitive cell, in our DFT code (144 atoms): 33 s on one H200.", "r²SCAN in our DFT code: both charges' relaxations, the points of both curves, and the searches for lower electronic states (144 atoms): 886 s on 32 vCPUs (AMD EPYC 9755).", "r²SCAN relaxation of the perfect supercell, and band edges in the primitive cell, in our DFT code (144 atoms): 18 s on 32 vCPUs (Intel Xeon)."]}